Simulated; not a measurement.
{"formula": "K3Sc3HfTe8", "space_group": "R-3m", "property": "electric field gradients and quadrupole couplings", "method": {"name": "r²SCAN+rVV10", "program": "dft", "known_error": "In our tests on 74 crystals, 83 quadrupole couplings of various elements lay typically 10% from the measured ones, and within 25% four times in five, though small ones can be far off."}, "notes": ["The gradients are for atoms at rest. Vzz is the tensor's principal value of largest size. A coupling is the size of eQVzz/h, for the isotope's tabulated quadrupole moment Q (Stone, IAEA, INDC(NDS)-0833, 2021). A site's number counts its element's sites in the structure's order.", "Spin–orbit coupling is left out, which can move the gradients at and beside Hf and Te. In our tests it moved some heavy elements' by next to nothing, and Bi's in Bi₂Se₃ by over half.", "The remaining notes are on the crystal's structure and ground state.", "Without spin–orbit coupling, a narrow gap in r²SCAN+rVV10 of a compound of Sb, Te, Hg or Tl can be too wide as well as too narrow.", "With spin–orbit coupling a gap in r²SCAN+rVV10 is usually too narrow, so it needn't be nearer the real one than the gap without."], "structure": {"cell": {"a": 8.39, "c": 24.676}, "sites": [["K", "9d", 0.5, 0, 0.5], ["Sc", "9e", 0.5, 0, 0], ["Hf", "3a", 0, 0, 0], ["Te", "6c", 0, 0, 0.2666], ["Te", "18h", 0.1659, 0.8341, 0.0667]], "relaxed_in": "r²SCAN+rVV10", "starting_structure": "a calculated one from the Alexandria database"}, "values": {"sites": {"K": {"Vzz_1e21_V_per_m2": -1.24, "asymmetry": 0.44, "isotope": "39K", "quadrupole_coupling_size_MHz": 1.81, "highest_NQR_line_MHz": 0.933}, "Sc": {"Vzz_1e21_V_per_m2": -0.59, "asymmetry": 0.61, "Vzz_axis": "along c", "isotope": "45Sc", "quadrupole_coupling_size_MHz": 3.12, "highest_NQR_line_MHz": 0.642}, "Hf": {"Vzz_1e21_V_per_m2": -2.33, "asymmetry": 0.0, "isotope": "177Hf", "quadrupole_coupling_size_MHz": 190, "highest_NQR_line_MHz": 40.7}, "Te1": {"Vzz_1e21_V_per_m2": 0.087, "asymmetry": 0.0}, "Te2": {"Vzz_1e21_V_per_m2": 4.6, "asymmetry": 0.36}}}, "ground_state": {"method": "r²SCAN+rVV10", "program": "dft", "energy_above_hull_meV_per_atom": 6, "magnetic_order": "none"}, "run_times": {"this_property": ["r²SCAN+rVV10 single point with electric field gradients (15 atoms, 108 k-points): 24 s on 16 vCPUs (Intel Xeon)."]}}